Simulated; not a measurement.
{"formula": "AgNO3", "space_group": "R3c", "property": "pair of antisites", "of": {"defect": "N and O on each other's sites", "ends_as": "another defect, in which an exchanged atom lies far from the site that it was given", "charge": 0}, "method": {"name": "r²SCAN supercell, relaxed in a fixed cell", "program": "dft", "known_error": "It wasn't checked against measurement; in our tests larger cells changed it by up to 0.52 eV, and may change it by more where the two atoms aren't neighbours or leave their sites."}, "notes": ["Two nearby atoms of unlike elements, from among N and O, were exchanged in a supercell of 80 atoms that repeats every 10.3 Å, and all atoms were relaxed in the fixed cell.", "Only the neutral defect was calculated, though in a crystal with a gap a charged one may cost less.", "The remaining notes are on the crystal's structure and ground state.", "r²SCAN puts Cu's and Ag's filled d levels too high, so such a compound's gap is typically 0.8 to 1.5 eV too narrow, and can close."], "caution": "Some of these results are doubtful; see the notes after them.", "structure": {"cell": {"a": 5.155, "c": 16.388}, "sites": [["Ag", "6a", 0, 0, 0], ["N", "6a", 0, 0, 0.2246], ["O", "18b", 0.1263, 0.3981, 0.3907]], "relaxed_in": "r²SCAN", "starting_structure": "a calculated one from the Materials Project"}, "values": {"energy_to_exchange_two_nearby_atoms_eV": 4.87}, "ground_state": {"method": "r²SCAN", "program": "dft", "energy_above_hull_meV_per_atom": 0, "magnetic_order": "none"}, "notes_on_the_results": {"notes": ["The pair is N–O (1.26 Å), whose exchange takes 4.87 eV.", "The exchanged O ends 0.8 Å and the exchanged N ends 0.7 Å from the site that it was given, so the energy is that of what the swap turns into, and not of a plain pair of antisites. The distances that shorten by 0.4 Å or more, to under 3.6 Å, are 1 Ag–O from 2.41 to 1.91 Å, 1 Ag–O from 3.11 to 2.00 Å, 2 Ag–O from 2.55 to 2.10 Å, 1 Ag–Ag from 4.04 to 3.26 Å, 1 Ag–Ag from 4.04 to 3.53 Å, 1 Ag–N from 3.68 to 3.20 Å and 17 more, which may include new bonds. In all, 2 Ag, 2 O and 1 N move by 0.6 to 1.0 Å.", "The crystal's gap in r²SCAN is 2.22 eV, and the swap leaves 4.0 electrons in it, about 0.5 eV above the valence band, and 4.0 empty states in it, about 1.4 eV above the valence band, and 2.0 empty states in it, about 1.9 eV above the valence band. Further filled levels lie up to about 0.2 eV above the valence band.", "A learned potential (PET-OMat) finds the crystal itself ready to distort, which may be its own error, so DFT started from the undistorted crystal. Other minima weren't looked for, and one may be lower. The relaxation kept any symmetry that the pair has, which may be all that stops its atoms from going back."]}, "run_times": {"this_property": ["The learned potential PET-OMat, relaxations of a supercell with an antisite pair (80 atoms, 1 defect position): 2.1 min on 16 vCPUs (AMD EPYC).", "r²SCAN relaxation in a fixed cell, 2 runs (80 atoms, 2×2×2 k-mesh): 40 s (7 steps) and 1.7 min (18 steps) on 16 vCPUs (Intel Xeon).", "r²SCAN single point, 3 runs (80 atoms): from 23 s (16 k-points) to 56 s (2×2×2 k-mesh, spin-polarised) on 16 vCPUs (AMD EPYC), summing to 2.2 min.", "r²SCAN single point, 2 runs (10 atoms): 3 s (4×4×4 k-mesh) and 7 s (128 k-points) on 4 vCPUs (AMD EPYC).", "Together these used 1.8 vCPU-hours.", "Its runs, timed or not, include those on the perfect crystal."]}}